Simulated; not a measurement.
{"formula": "NbCoAu", "space_group": "Cmcm", "property": "magnetic ordering temperature, exchange couplings and magnons", "method": {"name": "r²SCAN linear response, with a classical Monte Carlo", "program": "The DFT code and UppASD 6.0.2"}, "notes": ["The spins are turned slightly, with all the electrons free to relax, and the energy is mapped on E = −Σ J e·e over pairs of unit vectors, so a positive J favours parallel spins.", "The model leaves out anisotropy, which can hold a collinear order against a small gain.", "The Curie–Weiss temperature is much rougher than an ordering temperature, and can have the wrong sign where couplings compete.", "A coupling's neighbours are the number of such pairs that an atom of its first site has, on average.", "The values leave out spin–orbit coupling.", "The remaining notes are on the crystal's structure and ground state.", "r²SCAN puts the magnetic metals Cr, Fe and Co too low in energy beside many of their compounds, so one that has been made can seem unstable, most of all where that element is among its competing phases.", "A non-collinear magnetic order, of which none was calculated, may be lower.", "r²SCAN can give a metal moments that are too large, or that the real one lacks, and can choose the wrong order."], "caution": "Some of these results are doubtful; see the notes after them.", "values": {"neel_temperature_K": null, "mean_field_temperature_K": null, "curie_weiss_temperature_K": 254, "model_keeps_the_order": false, "magnon_bandwidth_meV": null, "mean_spins_with_what_they_induce_μB": {"Co": 1.03}, "chief_couplings": [{"pair": "Co–Co", "distance_Å": 2.33, "neighbours": 1, "spins": "parallel", "J_meV": 55.1}, {"pair": "Co–Co", "distance_Å": 2.33, "neighbours": 1, "spins": "opposed", "J_meV": -13.3}, {"pair": "Co–Co", "distance_Å": 3.04, "neighbours": 2, "spins": "parallel", "J_meV": 15.9}, {"pair": "Co–Co", "distance_Å": 3.84, "neighbours": 2, "spins": "parallel", "J_meV": -4.7}, {"pair": "Co–Co", "distance_Å": 3.84, "neighbours": 2, "spins": "opposed", "J_meV": -2.3}, {"pair": "Co–Co", "distance_Å": 3.87, "neighbours": 2, "spins": "opposed", "J_meV": -0.14}, {"pair": "Co–Co", "distance_Å": 4.92, "neighbours": 4, "spins": "opposed", "J_meV": -3.2}, {"pair": "Co–Co", "distance_Å": 5.95, "neighbours": 1, "spins": "opposed", "J_meV": -6.5}, {"pair": "Co–Co", "distance_Å": 5.95, "neighbours": 1, "spins": "parallel", "J_meV": -3.1}, {"pair": "Co–Co", "distance_Å": 6.09, "neighbours": 2, "spins": "parallel", "J_meV": 10.7}, {"pair": "Co–Co", "distance_Å": 9.86, "neighbours": 4, "spins": "parallel", "J_meV": 0.28}, {"pair": "Co–Co", "distance_Å": 9.86, "neighbours": 4, "spins": "opposed", "J_meV": 0.19}, {"pair": "Co–Co", "distance_Å": 9.86, "neighbours": 8, "spins": "75% opposed", "J_meV": -0.13}]}, "structure": {"cell": {"a": 3.044, "b": 15.667, "c": 3.87}, "sites": [["Nb", "4c", 0, 0.0967, 0.25], ["Co", "4c", 0, 0.4583, 0.25], ["Au", "4c", 0, 0.2953, 0.25]], "relaxed_in": "r²SCAN", "starting_structure": "a calculated one from the Alexandria database"}, "ground_state": {"method": "r²SCAN", "program": "dft", "energy_above_hull_meV_per_atom": 53, "magnetic_order": "antiferromagnetic"}, "notes_on_the_results": {"notes": ["With all its spins parallel, the crystal lies 24 meV per spin above this order in r²SCAN, which is far more than in the model. So its spins don't follow the model, and none of these values can be relied on.", "In this calculation it is a metal.", "All of one atom's couplings add up to: Co +138 meV. In such a sum each counts as positive where it favours this order. The model fades them out between 12 and 24 Å, and each sum is of the faded ones, though the chief couplings are given whole. Pairs that the crystal's symmetry relates have different couplings in this order, which no Heisenberg model on a rigid lattice would give. One cause may be that the order strains the cell, so that the pairs' lengths differ from those listed by up to 0.06 Å. The couplings are therefore averaged, and then add up to: Co +74.1 meV. In the model, parallel spins lie 4.2 meV per spin above this order, with the structure held.", "Cooled in UppASD, the model ends in a spiral or canted state, 6.7 meV per spin below this order. That gain is 15.4% of the cooled state's energy. In that state the Co–Co pairs at 2.33 Å that are opposed in this order have a mean cosine of +0.38, and the Co–Co pairs at 2.33 Å that are parallel in this order have a mean cosine of +0.38. That is for the averaged couplings. With those that were calculated, a small turn lowers this order's energy.", "In a classical Monte Carlo (UppASD) the cooled state orders at 196 K, against 339 K in mean field. Since that state isn't the collinear order that was calculated, neither of its temperatures is given as a value. Couplings from small turns may not hold so far from the calculated order, so they suggest only that turning some spins would lower it. In one direction its order has next to no stiffness, since its layers or chains are hardly coupled or since couplings cancel, and a lone layer or chain of such spins never quite orders. So the Monte Carlo's figure is only an estimate: the temperature at which the order spreads across the finite sample that was simulated, or across one of its layers. Whether and where the real crystal orders would depend on its anisotropy and on quantum fluctuations, which are left out.", "The response is on a k-mesh of 640 points, with a smearing of 0.1 eV.", "A metal's distant couplings converge slowly. In our test on 142 metals of up to 16 atoms, by the force theorem, a k-mesh 1.5 times as fine, with the couplings faded out by 36 Å, changed the mean-field temperature by a median 1%. It changed those stiffnesses and magnon speeds that we would give as values by a median 3%, and one in ten by over 14%, and it reversed the order's stability against small turns in 9 of the metals.", "The remaining notes are on the crystal's structure and ground state.", "In its magnetic order, a distortion strains the crystal by up to 1.0% and shifts atoms by up to 0.04 Å, which is averaged out in the structure that is given."]}, "run_times": {"this_property": ["r²SCAN single point (12 atoms, 80 k-points, spin-polarised, light settings): 11 s on 4 vCPUs (AMD EPYC).", "r²SCAN single point with exchange couplings (12 atoms, 640 k-points, spin-polarised): 19 min on 16 vCPUs (Intel Xeon).", "UppASD, classical Heisenberg Monte Carlo temperature scan with the model's ground state (4 spins and 2,444 couplings per cell, supercells of some thousands of spins): 7.6 min on 4 vCPUs (AMD EPYC).", "Together these used 5.6 vCPU-hours."]}}